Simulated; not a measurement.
{"formula": "Fe4Te3Se", "space_group": "C2", "property": "magnetic ordering temperature, exchange couplings and magnons", "method": {"name": "r²SCAN linear response, with a classical Monte Carlo", "program": "The DFT code and UppASD 6.0.2", "known_error": "On insulators it came within a fifth of the measured ordering temperature for 10 of 16 in our first test, but within a quarter for only 3 of 11 in a second, where it gave 0.5 to 5 times the measured one."}, "notes": ["The spins are turned slightly, with all the electrons free to relax, and the energy is mapped on E = −Σ J e·e over pairs of unit vectors, so a positive J favours parallel spins.", "The response is on a k-mesh of 81 points, with 172 empty bands and a smearing of 0.05 eV.", "The Curie–Weiss temperature is much rougher than an ordering temperature, and can have the wrong sign where couplings compete.", "With the same couplings, quantum spins S would have mean-field and Curie–Weiss temperatures (S + 1)/S times as large as these classical ones.", "For Cr, Mn, Fe and Ni, r²SCAN's couplings are about 1.1 to 1.7 times too strong (judging by Alaei et al., arXiv:2504.15764). Classical spins order too low, which partly hides that in the temperature.", "An element's sites are numbered as they come in the structure.", "The values leave out spin–orbit coupling.", "The remaining notes are on the crystal's structure and ground state.", "In square sheets of Fe in tetrahedra, r²SCAN gives moments that are too large, and often a gap. Real crystals with such sheets are mostly metals, with smaller moments or, as in FeSe and LiFeAs, no magnetic order.", "r²SCAN+rVV10 can choose the wrong magnetic order, or give one to a crystal that really has none."], "caution": "Some of these results are doubtful; see the notes after them.", "values": {"neel_temperature_K": null}, "structure": {"cell": {"a": 7.985, "b": 12.174, "c": 3.996, "beta": 93.63}, "sites": [["Fe", "2a", 0, 0, 0], ["Fe", "2a", 0, 0.4981, 0], ["Fe", "4c", 0.2477, 0.9988, 0.5029], ["Te", "2b", 0, 0.6351, 0.5], ["Te", "4c", 0.2494, 0.3612, 0.9953], ["Se", "2b", 0, 0.1149, 0.5]], "relaxed_in": "r²SCAN+rVV10", "starting_structure": "a calculated one from the Materials Project"}, "ground_state": {"method": "r²SCAN+rVV10", "program": "dft", "energy_above_hull_meV_per_atom": 6, "magnetic_order": "antiferromagnetic"}, "notes_on_the_results": {"notes": ["None of the figures below is given as a value, since r²SCAN gives its sheets of Fe a gap and moments that are probably false, and with those it orders FeTe at ten times its measured temperature.", "In this calculation it is an insulator. Its spins are Fe2 3.28, Fe1 3.33 and Fe3 3.31 μB, with what they induce around them.", "The chief couplings in meV, each with the first atom's number of such neighbours and how their spins lie: Fe1–Fe3 +34.3 (2 at 2.73 Å, parallel), −88.4 (2 at 2.89 Å, opposed); Fe2–Fe3 +38.2 (2 at 2.74 Å, parallel), −91.0 (2 at 2.93 Å, opposed); Fe3–Fe3 −22.4 (1 at 3.95 Å, opposed), −19.9 (2 at 4.00 Å, opposed), −0.6 (4 at 8.18 Å, opposed); Fe2–Fe1 −19.6 (2 at 3.99 Å, opposed). They are chosen by strength, number and nearness, and the strongest left out is Fe1–Fe1 −21.5 (2 at 4.00 Å, opposed).", "All of one atom's couplings add up to: Fe2 +353, Fe1 +351, Fe3 +353 meV. In such a sum each counts as positive where it favours this order. The model fades them out between 7 and 14 Å, and each sum is of the faded ones, though the chief couplings are given whole. In the model, parallel spins lie 270 meV per spin above this order, with the structure held.", "In the model this order is stable against every small turn, so no spiral, canting or other order lies lower.", "In a classical Monte Carlo (UppASD) it orders at 816 K, against 1360 K in mean field. In one direction its order has next to no stiffness, since its layers or chains are hardly coupled or since couplings cancel, and a lone layer or chain of such spins never quite orders. So the Monte Carlo's figure is only an estimate: the temperature at which the order spreads across the finite sample that was simulated, or across one of its layers. Whether and where the real crystal orders would depend on its anisotropy and on quantum fluctuations, which are left out. The Curie–Weiss temperature is −722 K for these classical spins.", "Magnons, by UppASD's linear spin-wave theory without anisotropy: their band is 253 meV wide, and long waves travel at 77 km/s in the fastest direction and 13 in the slowest.", "The remaining notes are on the crystal's structure and ground state.", "The crystal's relaxation began in space group Amm2 with 8 atoms in the primitive cell, and didn't keep that symmetry.", "The crystal lies 6 meV per atom above another structure of this formula, one from the Materials Project in space group Imm2."]}, "run_times": {"this_property": ["r²SCAN single point (16 atoms, 45 k-points, spin-polarised, light settings): 10 s on 16 vCPUs (AMD EPYC).", "r²SCAN single point with exchange couplings (16 atoms, 81 k-points, spin-polarised): 15 min on 16 vCPUs (AMD EPYC).", "UppASD, classical Heisenberg Monte Carlo temperature scan with the model's ground state and spin waves (8 spins and 992 couplings per cell, supercells of some thousands of spins): 31 s on 16 vCPUs (AMD EPYC).", "Together these used 4.1 vCPU-hours."]}}